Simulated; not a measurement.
{"subject": "A step of wet etching: the Ge–Ge bond of Ge(OH)₃–GeH₃, attacked in water by HO₂⁻, as an oxidant, with 3 further water molecules", "context": "The cluster is a free molecule that stands for one site of germanium, with no lattice to hold it. The etchant is met in the SC-1 clean. Clusters and etchants are crossed systematically, so this needn't be a workable etch, and one step's rate isn't a film's etch rate.", "cluster_smiles": "[OH][Ge:1]([OH])([OH])[GeH3:2]", "etchant_smiles": "[O-:3][OH:4]", "numbered_atoms": "1 is the centre, 2 leaves it, and 3 or an atom like it attacks, and parts from 4. Protons on N, O, S and halogens are free to move, so the names are of the starting forms.", "total_charge": -1, "method": {"search": "A learned potential (OrbMol-v2), with a correction for the solvent that we fitted to DFT, searched at random for the complexes, intermediates and saddles, with protons passing directly or by way of the other molecules. It kept only paths on which the named etchant breaks the named bond, though a water may bind the centre too, and which leave the cluster's other bonds whole. So an attack by another of the molecules, on another bond or on a capping group may be faster. Most of that search ran on a quicker network that we taught to copy the potential, which then refined the lowest. All structures are closed shells, so no path by way of radicals, or of the solid's own electrons and holes, was searched.", "structures_and_vibrations": "B3LYP-D4 in PySCF, in a C-PCM continuum of water with SMD's radii (but at least 2 Å for metals), then converged the lowest candidates, followed each saddle downhill to both its ends by relaxations in short steps, and gave the vibrations, by differences of its forces. Its basis is def2-SVP on H to F, and def2-TZVP on heavier atoms without the main groups' f functions, with diffuse functions on N, chalcogens and halogens. Every structure, vibration and energy here is from DFT or beyond. ", "energies": "Final energies are single points by PySCF, in the def2-TZVPD basis with density fitting, in SMD's continuum of water at 25 °C, with SMD18's radii for Br and I and at least 2 Å for each metal. Elements past Kr have def2's scalar-relativistic core potentials, and there is no other relativity, no spin–orbit coupling and no counterpoise correction. The second continuum is C-PCM, with 1.2 times the van der Waals radii (1.32 Å for H, and at least 2.4 Å for metals) and no surface tensions. The values in a vacuum are on the same structures. There most ions with two or more negative charges don't bind their last electrons, which only the basis holds in. CCSD(T) is a composite estimate of its basis limit in a vacuum, with ωB97M-V's solvation energy added: Hartree–Fock in quadruple zeta, MP2's correlation extrapolated from triple and quadruple zeta (both by PySCF), and Psi4's DLPNO-CCSD(T) less its local MP2 in triple zeta, with its normal cut-offs, but for a tight one on pairs and looser ones on triples. The bases are jun-cc-pV(n+d)Z for H, B to F and Al to Cl, cc-pwCVnZ for the d block, and aug-cc-pwCVnZ less its highest diffuse shell for the heavier p block, with core potentials from Cu on. The d block's outer cores and the heavier p block's d shells are correlated, and other cores are frozen. On 14 small reactions of ours, the local approximation was 0.014 eV (0.6% of their mean size) from canonical CCSD(T) on average, and at most 0.04 eV (3%), and bound every complex a little too weakly.", "charges_and_bond_orders": "Charges, Wiberg's bond orders (both in intrinsic atomic orbitals) and frontier levels are ωB97M-V's in SMD. Atoms are numbered by their lines in that point's own structure, and angles are in degrees.", "free_energies": "A free energy adds to each method's energy the zero-point and thermal terms of a rigid rotor and harmonic oscillator, with Grimme's free-rotor entropy for soft modes, at 1 mol/L. Each state is the lowest arrangement that was found for it, with no symmetry number or entropy of conformers, so values are for one bond. Changes of conformer and of hydrogen bonds, the moves of protons away from an intermediate's centre or within the reactants' and products' complexes, and a metal's uptake of water are all taken to be fast.", "barriers_and_rates": "The barrier is the largest rise in free energy along the path, from the separate reactants, their complex, or any intermediate that is reached before that rise's top. B3LYP-D4, with estimated thermal terms, judges which minima off the path are so reached. But where such a minimum seemed deep enough to raise the barrier, and its way in lay within about 30 kJ/mol of that top, ωB97M-V at 25 °C settles it for all methods. Every method's barrier is along the path that is lowest by ωB97M-V, which needn't be its own lowest. Rates are Eyring's, with no tunnelling or recrossing. The continuum is that of pure water at 25 °C at every temperature, which is a rough stand-in for a hot or concentrated bath, and its own entropy is counted in the energy. Bringing molecules together costs a gas's entropy here, so a barrier from the separate reactants probably grows too fast with temperature, by roughly 15 kJ/mol in 100 K, and these rates give no reliable activation energy."}, "known_errors": "These calculations missed their check against measurements, in every method. On 31 measured rates of molecules in water, ωB97M-V's barriers are 13 kJ/mol (17%) off on average, which is over a hundredfold in rate. It orders 49 of 53 clearly different pairs of molecules' rates rightly, but its differences are about as far off as the measured ones are large. Against 19 etch rates of Si, Ge and their compounds, each taken as one site's barrier, it's 27 kJ/mol (30%) off, and orders only 16 of 21 clear pairs rightly, so it doesn't predict selectivities. Its 22 activation energies are 30 kJ/mol (51%) too low on average. No molecule tested an oxidation, fluoride's attack on Si, or any bond of Si or Ge but Si–O, and nothing tested HfO₂, ZrO₂, a low-k film or any III–V compound but AlN. For bonds of Ge, ωB97M-V rightly makes SiGe slower than Si in TMAH, but with a barrier 40 kJ/mol (46%) too high. That of Ge in H₂O₂ is 57 (83%) too high, which wrongly makes it slower than Si there, though it really etches far faster. In our oxidations by peroxides, ωB97M-V is on average 14 kJ/mol (about 12% of the barrier) above CCSD(T) at 100 highest saddles whose O–O is over 1.7 Å, by up to 49, but on average level with it at 292 shorter ones. So a barrier with a long O–O is probably too high, and its choice between two mechanisms with unlike O–O lengths is unreliable. The products' complex is the lowest oxidised form that was found, which may lie further steps beyond the last saddle. In our own tests, three new searches in place of the one, with an earlier and less thorough way of following them up, moved 102 barriers by 4 kJ/mol (6%) on average, 13 of them by over 10, and by at most 26. Converging and vibrating the structures again in a triple-zeta basis on every atom moved 21 smaller cases' barriers by 1.2 kJ/mol (1.4%) on average, and by at most 4. The forces leave out the grid's response. Adding it, on a finer grid, moved 34 structures' free energies by 0.3 kJ/mol on average (0.4% of a typical barrier), and by at most 3.", "separate_reactants": {"about": "The zero of every level is the cluster alone at 1 mol/L, and the etchant together with its waters at 1 mol/L, each in the continuum. The etchant's waters are arranged as in a further search, for forms with fewer hydrogen bonds, whose softer vibrations lower the free energy. ", "cluster": {"centre": "Ge2", "centre's_charge": 1.37, "centre's_neighbours": [{"atoms": "Ge2–Ge5", "group": "GeH₃, which leaves", "length_ang": 2.442, "bond_order": 0.9, "charge": 0.26}, {"atoms": "Ge2–O1", "group": "OH", "length_ang": 1.804, "bond_order": 0.75, "charge": -0.89, "hydrogen_bonds_accepted": 0, "angle_from_the_leaving_atom": 117}, {"atoms": "Ge2–O3", "group": "OH", "length_ang": 1.799, "bond_order": 0.76, "charge": -0.88, "hydrogen_bonds_accepted": 0, "angle_from_the_leaving_atom": 117}, {"atoms": "Ge2–O4", "group": "OH", "length_ang": 1.813, "bond_order": 0.73, "charge": -0.89, "hydrogen_bonds_accepted": 0, "angle_from_the_leaving_atom": 114}], "highest_filled_eV": -9.989, "lowest_empty_eV": 0.733}, "etchant_with_its_waters": {"molecules": "HO₂⁻ + 3 H₂O", "highest_filled_eV": -8.871, "imaginary_modes_counted_as_real_per_cm": ["54i"]}}, "mechanism": "oxidation in several steps", "lowest_path_found": [{"point": "the reactants' complex", "molecules": "Ge₂H₅O₃⁻ + H₂O₂ + 3 H₂O", "free_energy_at_25_C_kJ_per_mol": {"ωB97M-V": 21.9, "PBE0-D3(BJ)": 17.4, "r²SCAN-D4": 11.9, "LC-ωPBE-D3(BJ)": 25.0, "ωB97M-V in C-PCM": 6.7}, "energy_without_thermal_terms_by_ωB97M-V_kJ_per_mol": -60.6, "centre": "Ge2", "centre's_charge": 1.3, "centre's_neighbours": [{"atoms": "Ge2–Ge5", "group": "GeH₃, which leaves", "length_ang": 2.435, "bond_order": 0.91, "charge": 0.25}, {"atoms": "Ge2–O1", "group": "O", "length_ang": 1.749, "bond_order": 0.93, "charge": -0.96, "hydrogen_bonds_accepted": 3, "angle_from_the_leaving_atom": 118}, {"atoms": "Ge2–O3", "group": "OH", "length_ang": 1.849, "bond_order": 0.65, "charge": -0.86, "hydrogen_bonds_accepted": 1, "angle_from_the_leaving_atom": 112}, {"atoms": "Ge2–O4", "group": "OH", "length_ang": 1.816, "bond_order": 0.74, "charge": -0.91, "hydrogen_bonds_accepted": 0, "angle_from_the_leaving_atom": 108}]}, {"point": "saddle 1", "what": "Between the two ends of its descents, Ge2–O6 forms.", "unstable_mode_per_cm": "61i", "that_mode_mostly_changes": ["Ge2–O6"], "free_energy_at_25_C_kJ_per_mol": {"ωB97M-V": 39.3, "PBE0-D3(BJ)": 40.3, "r²SCAN-D4": 32.0, "LC-ωPBE-D3(BJ)": 47.5, "ωB97M-V in C-PCM": 29.1}, "energy_without_thermal_terms_by_ωB97M-V_kJ_per_mol": -46.8, "centre": "Ge2", "centre's_charge": 1.35, "centre's_neighbours": [{"atoms": "Ge2–Ge5", "group": "GeH₃, which leaves", "length_ang": 2.434, "bond_order": 0.9, "charge": 0.24}, {"atoms": "Ge2–O1", "group": "OH", "length_ang": 1.809, "bond_order": 0.74, "charge": -0.92, "hydrogen_bonds_accepted": 0, "angle_from_the_leaving_atom": 117}, {"atoms": "Ge2–O3", "group": "OH", "length_ang": 1.818, "bond_order": 0.72, "charge": -0.9, "hydrogen_bonds_accepted": 0, "angle_from_the_leaving_atom": 112}, {"atoms": "Ge2–O4", "group": "OH", "length_ang": 1.81, "bond_order": 0.72, "charge": -0.87, "hydrogen_bonds_accepted": 1, "angle_from_the_leaving_atom": 117}, {"atoms": "Ge2–O6", "group": "O(O)", "length_ang": 2.788, "bond_order": 0.1, "charge": -0.62, "hydrogen_bonds_accepted": 2, "angle_from_the_leaving_atom": 81}]}, {"point": "intermediate 1", "what": "an adduct", "molecules": "Ge₂H₇O₅⁻ + 3 H₂O", "free_energy_at_25_C_kJ_per_mol": {"ωB97M-V": 17.7, "PBE0-D3(BJ)": 22.8, "r²SCAN-D4": 11.1, "LC-ωPBE-D3(BJ)": 28.0, "ωB97M-V in C-PCM": 3.5}, "energy_without_thermal_terms_by_ωB97M-V_kJ_per_mol": -67.3, "centre": "Ge2", "centre's_charge": 1.33, "centre's_neighbours": [{"atoms": "Ge2–Ge5", "group": "GeH₃, which leaves", "length_ang": 2.448, "bond_order": 0.88, "charge": 0.22}, {"atoms": "Ge2–O1", "group": "OH", "length_ang": 1.864, "bond_order": 0.62, "charge": -0.82, "hydrogen_bonds_accepted": 2, "angle_from_the_leaving_atom": 118}, {"atoms": "Ge2–O3", "group": "OH", "length_ang": 1.827, "bond_order": 0.72, "charge": -0.9, "hydrogen_bonds_accepted": 0, "angle_from_the_leaving_atom": 131}, {"atoms": "Ge2–O4", "group": "OH", "length_ang": 1.897, "bond_order": 0.6, "charge": -0.95, "hydrogen_bonds_accepted": 0, "angle_from_the_leaving_atom": 94}, {"atoms": "Ge2–O6", "group": "O(O)", "length_ang": 2.028, "bond_order": 0.45, "charge": -0.55, "hydrogen_bonds_accepted": 1, "angle_from_the_leaving_atom": 85}]}, {"point": "saddle 2", "what": "Between the two ends of its descents, Ge5–O6 forms, Ge2–Ge5 breaks, O6–O7 breaks, H12 moves from O3 to O10 and H23 moves from O10 to O7.", "unstable_mode_per_cm": "504i", "that_mode_mostly_changes": ["O6–O7", "Ge5–O6"], "free_energy_at_25_C_kJ_per_mol": {"ωB97M-V": 87.9, "PBE0-D3(BJ)": 72.3, "r²SCAN-D4": 35.0, "LC-ωPBE-D3(BJ)": 117.2, "ωB97M-V in C-PCM": 71.3}, "energy_without_thermal_terms_by_ωB97M-V_kJ_per_mol": 9.6, "centre": "Ge2", "centre's_charge": 1.45, "centre's_neighbours": [{"atoms": "Ge2–Ge5", "group": "GeH₃(O), which leaves", "length_ang": 2.6, "bond_order": 0.58, "charge": 0.27}, {"atoms": "Ge2–O1", "group": "OH", "length_ang": 1.846, "bond_order": 0.66, "charge": -0.93, "hydrogen_bonds_accepted": 0, "angle_from_the_leaving_atom": 98}, {"atoms": "Ge2–O3", "group": "OH", "length_ang": 1.826, "bond_order": 0.68, "charge": -0.87, "hydrogen_bonds_accepted": 1, "angle_from_the_leaving_atom": 117}, {"atoms": "Ge2–O4", "group": "OH", "length_ang": 1.821, "bond_order": 0.71, "charge": -0.9, "hydrogen_bonds_accepted": 0, "angle_from_the_leaving_atom": 130}, {"atoms": "Ge2–O6", "group": "O(Ge)(O)", "length_ang": 1.903, "bond_order": 0.59, "charge": -0.57, "hydrogen_bonds_accepted": 0, "angle_from_the_leaving_atom": 61}], "other_changing_bonds": [{"atoms": "Ge5–O6", "length_ang": 2.359, "bond_order": 0.29}, {"atoms": "O6–O7", "length_ang": 1.725, "bond_order": 0.68}]}, {"point": "the products' complex", "molecules": "Ge₂H₅O₄⁻ + 4 H₂O", "free_energy_at_25_C_kJ_per_mol": {"ωB97M-V": -351.1, "PBE0-D3(BJ)": -339.5, "r²SCAN-D4": -354.0, "LC-ωPBE-D3(BJ)": -347.1, "ωB97M-V in C-PCM": -361.9}, "energy_without_thermal_terms_by_ωB97M-V_kJ_per_mol": -437.5, "centre": "Ge2", "centre's_charge": 1.69, "centre's_neighbours": [{"atoms": "Ge2–Ge5", "group": "GeH₃(O), which leaves", "length_ang": 3.244, "bond_order": 0, "charge": 0.81}, {"atoms": "Ge2–O1", "group": "OH", "length_ang": 1.802, "bond_order": 0.72, "charge": -0.89, "hydrogen_bonds_accepted": 0}, {"atoms": "Ge2–O3", "group": "OH", "length_ang": 1.787, "bond_order": 0.75, "charge": -0.91, "hydrogen_bonds_accepted": 0}, {"atoms": "Ge2–O4", "group": "O", "length_ang": 1.723, "bond_order": 1.0, "charge": -1.04, "hydrogen_bonds_accepted": 2}, {"atoms": "Ge2–O6", "group": "O(Ge)", "length_ang": 1.802, "bond_order": 0.69, "charge": -0.94, "hydrogen_bonds_accepted": 1}]}], "barrier": {"at_25_C_kJ_per_mol": {"ωB97M-V": 87.9, "PBE0-D3(BJ)": 72.3, "r²SCAN-D4": 35.0, "LC-ωPBE-D3(BJ)": 117.2, "ωB97M-V in C-PCM": 71.3}, "range_over_the_methods_kJ_per_mol": 82.2, "that_range_as_percent_of_ωB97M-V's_barrier": 94, "by_ωB97M-V_it_runs": "from the separate reactants to saddle 2", "its_parts_by_ωB97M-V_kJ_per_mol": {"energy_in_a_vacuum": -97.4, "the_continuum": 107.0, "zero_point_energy": 13.6, "thermal_enthalpy": -6.3, "minus_T_times_entropy": 70.9}, "the_same_rise_by_the_structures'_B3LYP-D4_kJ_per_mol": 75.6}, "rates": [{"celsius": 25, "barrier_by_ωB97M-V_kJ_per_mol": 87.9, "log10_of_the_rate_per_second_with_1_mol_per_L_of_etchant": {"ωB97M-V": -2.6, "PBE0-D3(BJ)": 0.1, "r²SCAN-D4": 6.7, "LC-ωPBE-D3(BJ)": -7.7, "ωB97M-V in C-PCM": 0.3}, "log10_of_the_dilute_rate_constant_from_the_separate_reactants_by_ωB97M-V_L_per_mol_s": -2.6}, {"celsius": 80, "barrier_by_ωB97M-V_kJ_per_mol": 100.1, "log10_of_the_rate_per_second_with_1_mol_per_L_of_etchant": {"ωB97M-V": -1.9, "PBE0-D3(BJ)": 0.4, "r²SCAN-D4": 5.9, "LC-ωPBE-D3(BJ)": -6.3, "ωB97M-V in C-PCM": 0.5}}], "net_reaction": {"about": "That bond's reaction with the neutral reagent, between separate molecules in the continuum with no explicit water, each at 1 mol/L but for water, which is pure. The path's own products may differ from these, as by taking up water. Against eight measured equilibria, ωB97M-V's net reactions are 28 kJ/mol (109%) too favourable for the four in which HF replaces a borate's OH, and 6 (47%) off on average for the rest.", "smiles": "OO + [OH][Ge]([OH])([OH])[GeH3] >> O + [OH][Ge]([OH])([OH])[O][GeH3]", "free_energy_at_25_C_kJ_per_mol": {"ωB97M-V": -364.1, "PBE0-D3(BJ)": -348.6, "r²SCAN-D4": -358.7, "LC-ωPBE-D3(BJ)": -365.0, "CCSD(T)": -372.7, "ωB97M-V in C-PCM": -367.6}, "energy_without_thermal_terms_by_ωB97M-V_kJ_per_mol": -378.6}, "other_saddles_or_held_points": {"about": "These are the structures' own B3LYP-D4 energies, with no thermal terms, above the reactants' complex. None is on the paths above.", "list": [{"between": ["the reactants' complex", "an adduct"], "is_a_saddle": true, "energy_kJ_per_mol": 37.4, "changing_bonds_ang": ["Ge–O 2.21", "O–H 1.28", "O–H 1.15"]}, {"between": ["the products' complex", "an intermediate with the bond broken and nothing in its place"], "is_a_saddle": true, "energy_kJ_per_mol": 62.2, "changing_bonds_ang": ["Ge–O 2.26", "O–O 1.66"]}, {"between": ["the reactants' complex", "an intermediate with the bond broken and nothing in its place"], "is_a_saddle": true, "energy_kJ_per_mol": 77.6, "changing_bonds_ang": ["Ge–Ge 2.70", "Ge–O 2.01"]}, {"between": ["intermediate 1", "an intermediate with the bond broken and nothing in its place"], "is_a_saddle": true, "energy_kJ_per_mol": 78.0, "changing_bonds_ang": ["Ge–Ge 2.73", "Ge–O 3.18", "Ge–O 1.97"]}]}, "starts_in_the_search": 7923, "series": ["Ge–GeH₃, with OH or GeH₃ on the centre, in which what changes is the number of GeH₃ groups on the centre", "Ge–GeH₃, with H or OH on the centre, in which what changes is the number of OH groups on the centre", "Ge–GeH₃, with OH or F on the centre, in which what changes is the number of F groups on the centre", "M(OH)₃–M′H₃, in which what changes is the elements M and M′", "Ge(OH)₃–GeH₃ with each etchant"], "structures_ang": {"the separate cluster": ["O -0.567 -2.142 0.263", "Ge 0.351 -0.594 0.139", "O 1.337 -0.820 1.627", "O 1.568 -0.811 -1.187", "Ge -0.968 1.454 -0.036", "H -1.269 -2.207 -0.403", "H 1.903 -0.053 1.808", "H 1.298 -0.361 -2.004", "H -2.002 1.441 1.099", "H -1.651 1.455 -1.410", "H -0.002 2.638 0.104"], "the reactants' complex": ["O -0.671 -0.361 -0.403", "Ge 0.394 0.991 -0.091", "O -0.404 1.767 1.385", "O 2.003 0.407 0.513", "Ge 0.777 2.593 -1.884", "O -1.136 -0.448 2.732", "O -2.058 -0.887 1.704", "O 1.286 -1.799 2.148", "O -1.742 -0.336 -2.829", "O 0.482 -2.732 -0.349", "H -0.890 0.470 2.427", "H 0.142 2.464 1.783", "H 1.869 -0.349 1.132", "H -0.566 3.239 -2.263", "H 1.762 3.673 -1.404", "H 1.363 1.849 -3.096", "H -1.526 -0.725 0.837", "H 0.448 -1.375 2.434", "H 1.033 -2.279 1.324", "H -1.025 -0.606 -3.421", "H -1.329 -0.343 -1.913", "H 0.030 -1.834 -0.425", "H -0.239 -3.378 -0.340"], "saddle 1": ["O 0.916 2.183 -1.919", "Ge 0.224 1.917 -0.269", "O 0.336 3.574 0.471", "O 1.501 1.101 0.721", "Ge -2.030 1.007 -0.150", "O 0.664 -0.463 -1.654", "O 1.893 -0.938 -1.000", "O -1.036 -2.416 -1.371", "O 0.409 -0.618 2.583", "O 0.710 -2.733 0.769", "H 0.987 1.246 -2.232", "H -0.516 4.037 0.442", "H 1.845 0.343 0.178", "H -2.974 2.086 0.412", "H -2.026 -0.220 0.770", "H -2.467 0.614 -1.570", "H 1.566 -1.649 -0.393", "H -0.412 -1.626 -1.525", "H -1.900 -2.024 -1.176", "H 1.035 -0.717 3.316", "H 0.813 0.065 1.992", "H -0.063 -2.727 0.160", "H 0.523 -2.043 1.446"], "intermediate 1": ["O -1.136 -0.543 0.617", "Ge -0.574 -0.462 -1.158", "O -0.312 -2.145 -1.818", "O -2.342 -0.430 -1.846", "Ge -0.002 1.728 -2.092", "O 1.344 -0.493 -0.499", "O 1.859 -1.810 -0.141", "O 2.027 1.179 1.550", "O -0.712 1.828 1.945", "O 0.509 -1.941 2.236", "H -2.096 -0.689 0.644", "H 0.528 -2.468 -1.441", "H -2.748 -1.310 -1.803", "H 1.009 2.478 -1.207", "H -1.276 2.586 -2.229", "H 0.614 1.541 -3.494", "H 1.484 -1.946 0.768", "H 1.824 0.567 0.798", "H 1.139 1.518 1.790", "H -0.914 0.996 1.450", "H -0.956 2.541 1.336", "H -0.174 -1.417 1.743", "H 0.907 -1.309 2.853"], "saddle 2": ["O 0.918 -2.052 -0.879", "Ge -0.466 -0.938 -0.378", "O 0.034 -0.714 1.364", "O -1.737 -2.239 -0.464", "Ge 0.015 1.024 -2.015", "O -1.747 0.458 -0.552", "O -3.231 0.629 0.312", "O 2.338 0.712 1.423", "O 3.359 -0.598 -0.761", "O -1.991 0.648 2.672", "H 1.777 -1.573 -0.886", "H -0.643 -0.197 1.866", "H -1.324 -3.116 -0.463", "H 0.317 2.366 -1.316", "H -0.969 1.256 -3.179", "H 1.350 0.552 -2.664", "H -3.603 -0.244 0.100", "H 2.100 1.628 1.215", "H 1.472 0.222 1.445", "H 3.269 -0.007 -1.524", "H 3.051 -0.058 0.010", "H -1.766 1.573 2.851", "H -2.524 0.669 1.826"], "the products' complex": ["O 1.741 -2.670 0.443", "Ge 0.771 -1.150 0.483", "O 1.022 -0.654 2.182", "O -0.861 -1.330 -0.036", "Ge 2.039 0.023 -2.263", "O 1.664 0.083 -0.480", "O -0.009 2.318 -0.078", "O -1.745 0.675 -1.510", "O -0.769 1.450 2.470", "O -2.648 -0.448 1.689", "H 1.505 -3.218 -0.322", "H 0.439 0.118 2.393", "H -1.392 -0.116 -0.992", "H 1.032 -0.928 -2.931", "H 3.483 -0.486 -2.398", "H 1.886 1.471 -2.748", "H 0.734 1.682 -0.169", "H -0.709 1.881 -0.618", "H -1.381 0.574 -2.402", "H -1.519 0.844 2.264", "H -0.533 1.845 1.597", "H -2.778 -1.119 2.374", "H -1.973 -0.846 1.052"]}, "run_times": ["search by a learned potential (OrbMol-v2) plus a model of solvation, 4 runs (11 to 23 atoms): 94 to 1,364 s each on 16 vCPUs (AMD EPYC, Intel Xeon).", "convergence of saddles, with the descents to their ends, by B3LYP-D4 in C-PCM water, in PySCF, 10 runs (23 atoms): 45 to 946 s each on 8 vCPUs (AMD EPYC, Intel Xeon).", "relaxation of the lowest candidates by B3LYP-D4 in C-PCM water, in PySCF, 3 runs (23 atoms): 342 to 435 s each on 8 vCPUs (AMD EPYC).", "vibrations by B3LYP-D4 in C-PCM water, in PySCF, 6 runs (12 to 23 atoms): 163 to 814 s each on 16 vCPUs (AMD EPYC, Intel Xeon).", "relaxation of the lowest candidates by B3LYP-D4 in C-PCM water, in PySCF, 5 runs (3 to 12 atoms): 17 to 258 s each on 4 vCPUs (AMD EPYC).", "vibrations by B3LYP-D4 in C-PCM water, in PySCF, 4 runs (3 to 12 atoms): 7 to 210 s each on 4 vCPUs (AMD EPYC).", "search by a learned potential (OrbMol-v2) plus a model of solvation, 2 runs (3 to 4 atoms): 10 to 60 s each on 4 vCPUs (AMD EPYC).", "def2-TZVPD single points in PySCF, in four functionals in SMD water, and in ωB97M-V also in C-PCM and a vacuum, 10 runs (3 to 23 atoms): 18 to 912 s each on 4 vCPUs (AMD EPYC, Intel Xeon)."]}